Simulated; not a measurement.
{"material": "amorphous Al₆₃Mg₂₇Hf₅Si₅ oxynitride with 29% N", "family": "amorphous high-κ oxides", "design": {"base": "Al", "second": "Hf", "second_percent": 5, "third": "Si", "third_percent": 5, "fourth": "Mg", "fourth_percent": 27, "nitrogen": 29}, "nominal_atomic_percent": {"Al": 28.18, "Hf": 2.24, "Mg": 12.08, "N": 16.03, "O": 39.24, "Si": 2.24}, "method": "The learned potential PET-MAD-S 1.6 cooled 6 melts of about 99 atoms (starting temperature 3500 to 3800 K) at 77 to 230 K/ps, with its pressure corrected to DFT's, to 45% of their starting temperature, and then to 300 K in a few ps. r²SCAN+rVV10 then relaxed each glass's atoms and volume at 0 K. Springs kept the hot anions from pairing. So fast a quench leaves more disorder than a real glass has, and the composition may really crystallise or unmix. VASP then calculated the cells in r²SCAN+rVV10 at one k-point, without spin. A cell counts as relaxed if no force is over 0.15 eV/Å. A learned potential proposes how the ions follow a strain or a field, and directions in which it slides are pinned. That can leave one cell's modulus a fifth too high. The moduli are Voigt's averages, an upper bound. Neighbours are counted within 1.32 times the cation's usual distance to its three nearest anions, and their means are over the cations. The mean bond length averages each kind of bond's median. The formation energy is from the elements' crystals and molecules, whose runs had their own cutoff and k-meshes, with no correction. The electrons' responses are plain r²SCAN's. The spectrum is of independent electrons on a finer mesh, with the empty bands raised by HSE06's shift. Tauc's line is fitted where α is 30,000 to 200,000 per cm, and no gap is given where it ends well below the cells' lowest transitions. The index is at 633 nm, from ε∞ in a finite field, with that spectrum's dispersion.", "check_against_measurements": {"summary": "Against measurements on dense films and bulk glasses of oxides and oxynitrides, this method's mean error, and its root-mean-square error in a change, were: density 1% low and 5% (45 cases); Young's modulus 18% low and 21% (29 cases); index 1% high and 3% (34 cases); dielectric constant κ 3% low and 37% (76 cases); Tauc gap 13% low and 23% (31 cases, and 1 with no value). Over amorphous materials of all sorts, they were 1% high and 2% for 50 bond lengths, and 1% high and 13% for 53 coordination numbers. No formation energy or thermal conductivity was compared.", "properties": {"density": {"bar": "met", "least_change_taken_as_resolved": "12%"}, "Young's modulus": {"bar": "missed, with an error in a change of 21% (23% among films), against a bar of 11% and 64% for predicting no change", "least_change_taken_as_resolved": "26%"}, "refractive index": {"bar": "missed, with an error in a change of 4.1% among films, against a bar of 3.5% and 19% for predicting no change", "least_change_taken_as_resolved": "7%"}, "dielectric constant κ": {"bar": "missed, with an error in a change of 37% (45% among films), against a bar of 15% and 90% for predicting no change", "least_change_taken_as_resolved": "57%"}, "Tauc gap": {"bar": "missed, with an error in a change of 23%, against a bar of 9% and 39% for predicting no change", "least_change_taken_as_resolved": "26%"}, "mean bond length": {"bar": "missed, with an error in a change of 2.7% among films, against a bar of 2% and 22% for predicting no change", "least_change_taken_as_resolved": "4%"}, "mean coordination number": {"bar": "missed, with an error in a change of 13% (15% among films), against a bar of 10% and 69% for predicting no change", "least_change_taken_as_resolved": "17%"}}}, "density_g_per_cm3": {"mean": 3.425, "standard_error": 0.042, "cells": 6}, "youngs_modulus_gpa": {"mean": 160.467, "standard_error": 2.761, "cells": 5}, "refractive_index": {"mean": 1.818, "standard_error": 0.007, "cells": 4}, "static_dielectric_constant": {"mean": 10.054, "standard_error": 0.306, "cells": 4}, "tauc_gap_ev": {"mean": 4.464, "standard_error": 0.064, "cells": 4}, "mean_coordination": {"mean": 4.355, "standard_error": 0.032, "cells": 6}, "mean_bond_length_angstrom": {"mean": 1.907, "standard_error": 0.003, "cells": 6}, "formation_energy_ev_per_atom": {"mean": -2.573, "standard_error": 0.007, "cells": 6}, "reuss_lower_bound_on_youngs_modulus_gpa": 151.645, "neighbours": {"Al": {"N": {"number": 1.437, "median_distance_angstrom": 1.86}, "O": {"number": 2.689, "median_distance_angstrom": 1.798}}, "Hf": {"N": {"number": 2.615, "median_distance_angstrom": 2.103}, "O": {"number": 2.846, "median_distance_angstrom": 2.16}}, "Mg": {"N": {"number": 1.083, "median_distance_angstrom": 2.146}, "O": {"number": 3.667, "median_distance_angstrom": 2.046}}, "N": {"Al": {"number": 2.526, "median_distance_angstrom": 1.86}, "Hf": {"number": 0.358, "median_distance_angstrom": 2.103}, "Mg": {"number": 0.821, "median_distance_angstrom": 2.146}, "Si": {"number": 0.263, "median_distance_angstrom": 1.72}}, "O": {"Al": {"number": 1.935, "median_distance_angstrom": 1.798}, "Hf": {"number": 0.159, "median_distance_angstrom": 2.16}, "Mg": {"number": 1.138, "median_distance_angstrom": 2.046}, "Si": {"number": 0.116, "median_distance_angstrom": 1.656}}, "Si": {"N": {"number": 1.923, "median_distance_angstrom": 1.72}, "O": {"number": 2.077, "median_distance_angstrom": 1.656}}}, "spectrum": {"note": "Near and below the gap it includes the defect states that so fast a quench leaves.", "photon_energy_ev": [3.5, 4.0, 4.5, 5.0, 5.5, 6.0, 6.5, 7.0, 7.5], "epsilon_2": [0.0, 0.007, 0.064, 0.135, 0.349, 0.697, 1.053, 1.455, 1.834]}, "notes_on_the_results": {"remarks": ["1 of the 6 melts showed Bragg peaks at first, and ended amorphous only when cooled again, faster.", "Cell 2 gave no elastic constants. They came out unstable, which this method's noise can cause.", "HSE06's highest filled and lowest empty levels at Γ, which may be a defect's, lie 4.28, 3.86, 3.75, 4.11 eV apart in the cells. It puts the six levels on each side of the gap 0.94 eV further apart, on average, than r²SCAN does.", "Tauc's line is fitted to the cells' mean r²SCAN spectrum of independent electrons, raised by that much, where α is 30,000 to 200,000 cm⁻¹. α first reaches 10,000 cm⁻¹ at 4.70 eV and 100,000 cm⁻¹ at 6.00 eV.", "The cells' own indices are 1.832, 1.798, 1.823, 1.818, and those cells' mean density is 3.462 g/cm³."]}, "run_times": ["melt and quench on the learned potential PET-MAD-S 1.6 (with VASP's single points, to correct its pressure), 6 runs (96 to 101 atoms): 5,374 to 10,813 s each on 4 vCPUs (AMD EPYC).", "r²SCAN+rVV10 relaxation in VASP, 6 runs (96 to 101 atoms): 194 to 459 s each on 16 vCPUs (AMD EPYC, Intel Xeon).", "r²SCAN response to a field in VASP, 4 runs (98 to 101 atoms): 695 to 4,476 s each on 16 vCPUs (AMD EPYC).", "r²SCAN+rVV10 force constants in VASP, 4 runs (98 to 101 atoms): 420 to 721 s each on 16 vCPUs (AMD EPYC).", "r²SCAN+rVV10 elastic constants in VASP, 5 runs (96 to 101 atoms): 513 to 756 s each on 16 vCPUs (AMD EPYC, Intel Xeon).", "HSE06 levels in VASP, 4 runs (98 to 101 atoms): 77 to 143 s each on 16 vCPUs (AMD EPYC, Intel Xeon).", "r²SCAN optical spectrum in VASP, 4 runs (98 to 101 atoms): 317 to 679 s each on 16 vCPUs (AMD EPYC).", "r²SCAN+rVV10 elastic constants in VASP, with no result: 838 s on 16 vCPUs (AMD EPYC)."]}